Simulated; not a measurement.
{"step": "TaCl2* + H* → TaCl* + HCl*", "face": "Al₃Ta(110)", "about": "Part of a network of reactions for the thermal atomic layer deposition of Al3Ta on itself. The slab was cut from the crystal at rev-vdW-DF2's lattice (a = 3.846, c = 8.550 Å), and is 8.1 Å thick, with its lowest 57% of atoms held and Al outermost. In rev-vdW-DF2 it had the lowest surface energy of 23 endings of 9 low-index faces that aren't polar, each in its smallest cell, at chemical potentials midway between those of the film's equilibria with its two neighbouring solids. In rev-vdW-DF2's tests of this slab with Cl, CO and an adatom, a finer k-mesh than the energies' moved an energy of adsorption by up to 0.01 eV (0.7%), a wider cell (where the site was the same) by 0.01 eV (0.6%), and more held layers by 0.04 eV (2.3%), where the percentages are of those energies' mean size.", "method": "Plane-wave PAW DFT in our DFT code. rev-vdW-DF2 made the structures and vibrations, from starts that learned potentials proposed, and r²SCAN+rVV10, optB88-vdW and RPBE are single points on those structures. optB88-vdW is close kin to rev-vdW-DF2, so their agreement shows little, and RPBE has no dispersion, so it binds large fragments too weakly. A star marks what is adsorbed. Each fragment is alone in its cell on a clean face, where a film that grows is crowded and rough. Energies are electronic, with no zero-point energy unless they say so. The slab is Al66Ta18, with its lowest 48 atoms held, in a cell of 1.40 nm² by 25 Å, with a dipole correction. Its k-mesh is 2×2 shifted for structures and 3×3 for energies, which are extrapolated from a Gaussian smearing of 0.2 eV. Each energy had a search for lower electronic states. rev-vdW-DF2's also tested for a magnet, and the other methods have spin only where it found one. Wavenumbers are with the slab held still, so by the reduced mass the stretch of a bond to one of its atoms is too low, by up to about half where that atom is much the lighter. Reactants and products are each at their lowest found, and apart, from runs that aren't among those timed here. Atoms count as bonded within 1.22 times the sum of their covalent radii plus 0.1 Å, and hollows of different stacking aren't told apart.", "search": "The learned potential PET-MAD began 36 scans and 80 guesses with the bonds half made, and refined the lowest. Another learned potential climbed from 32 copies of the lowest tops. DFT tried 2 of the lowest paths, and a lower one may exist. Moves between sites and conformers are taken to be faster than the step. One calculator jumped between all these structures, which is the likely cause of any warning on its trajectory's energy.", "known_errors": ["Against 15 barriers of small molecules on Ru, Rh, Ir and NiAl, derived from measurements (three are those of functionals that match molecular beams, one of them RPBE), the mean absolute error was 0.41 eV (46% of the mean size) in rev-vdW-DF2, 0.50 (55%) in r²SCAN+rVV10, 0.35 (39%) in optB88-vdW and 0.16 (18%) in RPBE. On average rev-vdW-DF2 put the 7 from the gas 0.56 eV (77%) too low, the 5 splittings on the surface 0.29 eV (31%) too low and the 3 recombinations 0.28 eV (22%) too high. In rev-vdW-DF2, 29 differences between them of over 0.2 eV (0.87 on average) were 58% off, and 86% had the right sign. So rev-vdW-DF2 missed our pass mark (0.2 eV and 25%, with differences under 50% off and 85% right in sign). RPBE met it. Trends between faces are barely tested. No measured case had a halogen, a precursor or a large ligand, or was on Mo or a silicide.", "In all 26 whole reactions that were checked against tabulated enthalpies (of metal halides, carbonyls and RuO₄), all four methods put the way from the gaseous precursor to the film too far uphill, by a mean 1.6 to 1.9 eV a molecule (47% to 57% of the mean size). Their spread doesn't show this error, and how it's shared among the steps is unknown.", "A random 162 steps were searched again on PET-MAD alone, about three times as hard and from another seed. In rev-vdW-DF2 its top was over 0.1 eV lower (about 14% of a typical barrier) in 24, and that much higher in 11. Only 10 of the lower ones were converged saddles that lead to the products, and those were at most 0.5 eV lower.", "As a test of the program alone, VASP made r²SCAN+rVV10 single points on the same structures for 1099 steps of smaller fragments without spin. Its barriers differed from our DFT code's by a mean 0.004 eV (0.6% of their mean size), and by at most 0.03."], "outcome": "On the lowest proposed path DFT couldn't converge this step's saddle, so the barrier is only an estimate, which may be too high or too low. The top is no stationary point: DFT relaxed it with its reacting coordinates held where PET-MAD's path was highest, and with springs on any other bond within the adsorbate that was about to part. Its distances from the slab were held too, as a first relaxation slid away from that point or was otherwise unsound. ", "reaction_energy_eV": {"rev-vdW-DF2": 1.69, "r²SCAN+rVV10": 1.69, "optB88-vdW": 1.73, "RPBE": 1.39, "range": "0.34 eV, 21% of their mean size (0.04 eV without RPBE)", "signs": "agree"}, "in_rev-vdW-DF2": {"apart": {"TaCl2*": "Ta to 4 Al and 1 Ta", "H*": "H to 2 Al", "TaCl*": "Ta to 5 Al", "HCl*": "no bond to the slab"}, "at_the_top": {"bonds_to_the_slab_Å": {"Ta1–Ta(s)": [2.67], "Ta1–Al(s)": [2.73, 2.74, 2.79, 2.81, 3.41]}, "own_bonds_Å": {"Ta1–Cl2": 2.31, "Cl3–H4": 1.31}, "bader_charge_e": -0.52, "bader_charges_e": {"Ta1": 0.15, "Cl2": -0.6, "Cl3": -0.34, "H4": 0.27}, "work_function_eV": {"clean": 4.01, "with_it": 4.58}, "d_band_centre_of_the_bonded_atoms_when_clean_eV": 0.47, "largest_move_of_a_slab_atom_Å": 0.18, "wavenumbers_cm-1": "29i 19i 31 36 58 63 85 100 126 257 348 2581", "structure_Å": "Ta1 0.00 0.00 1.23; Cl2 -0.01 -0.01 3.54; Cl3 -4.28 1.05 2.85; H4 -4.80 0.20 2.01; Ta(s) -0.14 0.01 -1.44; Al(s) 2.56 0.00 -1.02; Al(s) 1.26 -2.17 0.18; Al(s) -1.44 2.14 0.11; Al(s) -1.45 -2.11 0.12; Al(s) 1.26 2.18 0.16"}}, "run_times": ["a search for a fragment's poses with the learned potential PET-MAD (87 atoms): 285 s on 16 vCPUs (AMD EPYC).", "a search for a step's saddles with the learned potential PET-MAD (88 atoms): 2,677 s on 16 vCPUs (AMD EPYC).", "rev-vdW-DF2 search for a saddle and its ends in our DFT code, with the learned potential PET-MAD choosing the steps, 2 runs (88 atoms): 2,541 to 3,875 s each on 16 vCPUs (AMD EPYC, Intel Xeon).", "rev-vdW-DF2 relaxation of a slab in our DFT code (84 atoms): 35 s on 16 vCPUs (AMD EPYC).", "rev-vdW-DF2 single point on a slab in our DFT code, with a search for lower electronic states, 3 runs (84 to 88 atoms): 18 to 493 s each on 16 vCPUs (AMD EPYC, Intel Xeon).", "r²SCAN+rVV10 single point on a slab in our DFT code, with a search for lower electronic states, 2 runs (84 to 88 atoms): 126 to 336 s each on 16 vCPUs (AMD EPYC, Intel Xeon).", "optB88-vdW single point on a slab in our DFT code, with a search for lower electronic states, 2 runs (84 to 88 atoms): 29 to 53 s each on 16 vCPUs (AMD EPYC).", "RPBE single point on a slab in our DFT code, with a search for lower electronic states, 2 runs (84 to 88 atoms): 28 to 42 s each on 16 vCPUs (AMD EPYC).", "searches for saddles and their ends with a learned potential, and not DFT (88 atoms): 33 s on one shared H100.", "rev-vdW-DF2 relaxation of a held top in our DFT code, with the learned potential PET-MAD choosing the steps (88 atoms): 84 s on 16 vCPUs (AMD EPYC).", "rev-vdW-DF2 force constants of an adsorbate by finite differences in our DFT code (88 atoms): 323 s on 16 vCPUs (AMD EPYC)."]}